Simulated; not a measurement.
{"formula": "Mg2CdZnSe4", "space_group": "I-42m", "property": "point defect", "of": {"defect": "Se vacancy"}, "method": {"name": "DD-RSH-CAM supercell at one k-point, with the atoms held where r²SCAN+rVV10 left them after a search in PBEsol, and corrected for its size", "program": "VASP 6.6.1, with our DFT code for the band gap and the permittivities, and pydefect 0.10.1 for the correction", "known_error": "Seven anion vacancies' levels were 0.2 eV from measured ones on average."}, "notes": ["Charges from +2 to −2 were calculated, in a supercell of 48 atoms whose images lie 11.0 Å apart. There, at one mean-value k-point, away from Γ, VASP relaxed 13 defect structures with PBEsol, and then, with r²SCAN+rVV10, the best at each charge that the defect held. A relaxation stops, often at its first step in the second functional, once it is predicted to gain under 4 meV more in the first or 8 meV in the second, and that gain is counted. One that runs out of steps may have up to 50 meV left. The size correction (after Kumagai and Oba) uses a static permittivity of 7.9 to 8.1 by axis.", "The remaining notes are on the crystal's structure and ground state.", "The gap in r²SCAN+rVV10 is typically 20 to 30% too narrow, by our tests."], "structure": {"cell": {"a": 5.918, "c": 11.706}, "sites": [["Mg", "4d", 0, 0.5, 0.25], ["Cd", "2a", 0, 0, 0], ["Zn", "2b", 0, 0, 0.5], ["Se", "8i", 0.2359, 0.2359, 0.3755]], "relaxed_in": "r²SCAN+rVV10", "starting_structure": "a calculated one from the Alexandria database"}, "values": {"host_band_gap_eV": 3.45, "stable_charges": [2, 0], "transition_levels": [{"charges": "+2/0", "above_valence_band_eV": 2.03, "below_conduction_band_eV": 1.42}]}, "ground_state": {"method": "r²SCAN+rVV10", "program": "our DFT code", "energy_above_hull_meV_per_atom": 20, "magnetic_order": "none"}, "notes_on_the_results": {"notes": ["VASP then ran DD-RSH-CAM on five of the defect's structures and on the perfect cell, with the atoms held. Those are the states that were stable in r²SCAN or might become so, and the hybrid hasn't tested any other charge. The valence-band top is the perfect cell's highest level, moved by r²SCAN's step from its k-point to the true top, and the gap of 3.5 eV is DD-RSH-CAM's by our DFT code. DD-RSH-CAM's share of exact exchange falls from 100% at short range to 19% at long range, which is the inverse of the crystal's electronic permittivity, and is half way between at 0.4 Å.", "As the Fermi level rises through the gap, the defect's charge goes from +2 to 0. (+2/0) lies 2.03 eV above the valence-band top and 1.42 eV below the conduction-band bottom. It takes more than one electron at once (negative U), and there the charge +1 lies 0.26 eV higher. No negative state was found to be stable in the gap (though the crossing (0/−1) lies only 0.15 eV inside the conduction band).", "Counting from the valence-band top, the study from r²SCAN+rVV10's energies, in HSE06's gap of 2.7 eV, has (+2/0) at 1.37 eV. That puts (+2/0) 1.34 eV below HSE06's conduction-band bottom.", "At a charge of +2, its nearest Zn (at first 2.45 Å away) moves about 0.6 Å outwards, its 2 nearest Mg (at first 2.56 Å away) move about 0.6 Å outwards, and its nearest Cd (at first 2.65 Å away) moves about 0.65 Å outwards. At a charge of 0, its nearest Zn (at first 2.45 Å away) moves about 0.45 Å outwards, its 2 nearest Mg (at first 2.56 Å away) move about 0.25 Å inwards, and its nearest Cd (at first 2.65 Å away) moves about 0.95 Å inwards."]}, "run_times": {"this_property": ["Our DFT code, r²SCAN DFPT permittivity and Born charges with their ground state (8 atoms, 75 k-points, further k-points of its own for the field's response): 45 s on 4 vCPUs (AMD EPYC).", "Our DFT code, RPA@r²SCAN dielectric matrix at one q-point with its ground state (8 atoms, 4 k-points, 855 empty bands, 150 eV screening cutoff): 15 s on 16 vCPUs (AMD EPYC).", "Our DFT code, DD-RSH-CAM single point (8 atoms, 75 k-points): 25 s on 16 vCPUs (AMD EPYC 9R45).", "Our DFT code, r²SCAN single point, 2 runs (8 atoms): 6 s (75 k-points) and 11 s (200 k-points) on 4 vCPUs.", "Our DFT code, r²SCAN single point with band energies, 3 runs (8 atoms): from 5 s (75 k-points, bands at 3 k-points) to 17 s (75 k-points, bands at 49 k-points) on 4 vCPUs, summing to 30 s.", "Our DFT code, HSE06 single point (8 atoms, 75 k-points): 55 s on 16 vCPUs (AMD EPYC).", "Our DFT code, r²SCAN DFPT Γ-point phonons, permittivity and Born charges with their ground state (8 atoms, 75 k-points, further k-points of its own for the field's response): 23 s on 16 vCPUs (AMD EPYC).", "pydefect, finite-size charge corrections, 18 runs: 2 to 3 s each on 4 vCPUs, summing to 44 s.", "Its runs, timed or not, include those on the perfect crystal, and the semilocal search for the defect's structures."]}}